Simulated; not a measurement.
{"formula": "PtSO4", "space_group": "Ibam", "property": "Bader charges", "method": {"name": "r²SCAN+rVV10, with Bader's analysis of the density", "program": "our DFT code", "known_error": "In our tests on over 100 crystals, our DFT code's and VASP's mean charges of an element differed by 0.01 e in the median, and by about 0.3 e at most, in perchlorates, where our DFT code's match a calculation with all the electrons."}, "notes": ["A Bader charge is not an oxidation state: in a salt it's usually smaller, and in an alloy it also counts how the atoms share the space.", "Our own script averages the atoms' charges, and gives any maximum of the density on a bond between two like atoms of a non-metal or metalloid to those atoms.", "The values leave out spin–orbit coupling.", "The remaining notes are on the crystal's structure and ground state.", "In our tests on compounds of Rh, Ir, Pd, Pt or Au with oxygen or a halogen, the gap in r²SCAN+rVV10 was typically 30 to 50% narrower than HSE06's, which may itself be too wide."], "caution": "The crystal's structure or ground state is in some doubt; see the notes after the results.", "values": {"mean_charges_e": {"Pt": 1.03, "S": 4.01, "O": -1.26}, "mean_basin_volumes_Å3": {"Pt": 20.0, "S": 3.5, "O": 12.7}}, "structure": {"cell": {"a": 4.067, "b": 8.272, "c": 8.808}, "sites": [["Pt", "4c", 0, 0, 0], ["S", "4b", 0.5, 0, 0.25], ["O", "16k", 0.2057, 0.3904, 0.155]], "relaxed_in": "r²SCAN+rVV10", "starting_structure": "a calculated one from the Open Quantum Materials Database"}, "ground_state": {"method": "r²SCAN+rVV10", "program": "our DFT code", "energy_above_hull_meV_per_atom": 13, "magnetic_order": "none"}, "notes_on_the_results": {"notes": ["The remaining notes are on the crystal's structure and ground state.", "The crystal lies 13 meV per atom above another structure of this formula, one from OQMD in space group P4_2/m."]}, "run_times": {"this_property": ["Our DFT code, r²SCAN+rVV10 single point with Bader charges (12 atoms, 320 k-points): 30 s on 4 vCPUs (AMD EPYC)."]}}